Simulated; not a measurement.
{"formula": "ZnFeSnO4", "space_group": "P4_122", "property": "refractive index and optical absorption", "method": {"name": "r²SCAN+U by independent particles, moved to HSE06's gap, without excitons, local fields, phonons or spin–orbit coupling", "program": "dft", "known_error": "We have no test on magnets, and in our tests on 54 other crystals with direct gaps over 1.2 eV, it missed the refractive index measured below the gap by 3% on average."}, "notes": ["In a magnet one shift for all transitions is crude, and those within an ion's own shell, which colour many such crystals, are missing.", "The onsets share the error of HSE06's gap. In our tests on 44 magnetic insulators of 3d metals, HSE06 missed the measured gap, mostly an edge of absorption, by 0.7 eV on average, and was usually too wide.", "The remaining notes are on the crystal's structure and ground state.", "In our tests on oxides, the gap in r²SCAN with a U missed measured ones by 0.5 eV on average, and was about as often too wide as too narrow.", "r²SCAN+U can choose the wrong magnetic order, or give one to a crystal that really has none."], "caution": "Some of these results are doubtful; see the notes after them.", "structure": {"cell": {"a": 6.215, "c": 8.613}, "sites": [["Zn", "4a", 0, 0.2319, 0], ["Fe", "4c", 0.2435, 0.2435, 0.375], ["Sn", "4b", 0.5, 0.2404, 0], ["O", "8d", 0.0189, 0.2572, 0.7565], ["O", "8d", 0.2579, 0.476, 0.9905]], "relaxed_in": "r²SCAN+U (U = 2.5 eV on Fe)", "starting_structure": "a calculated one from the Open Quantum Materials Database"}, "values": {"refractive_index_at_long_wavelengths": 1.98, "electronic_permittivity": 3.92, "refractive_index_at_589_nm": 2.04, "birefringence_at_long_wavelengths": 0.003, "birefringence_at_589_nm": 0.003, "abbe_number": null, "onset_of_direct_absorption_at_1_per_μm_eV": 2.91, "onset_above_band_gap_eV": 1.56, "onset_of_direct_absorption_at_10_per_μm_eV": 4.64, "direct_absorption_at_589_nm_per_μm": 0.1, "efficiency_of_an_ideal_solar_cell_0.5_μm_thick_by_direct_absorption_percent": 4.4}, "ground_state": {"method": "r²SCAN+U", "program": "dft", "energy_above_hull_meV_per_atom": 19, "magnetic_order": "antiferromagnetic"}, "notes_on_the_results": {"notes": ["Every transition is moved up by 0.55 eV, which makes the least direct gap 1.49 eV, as in HSE06. The band gap in HSE06 is 1.35 eV, and without phonons nothing is absorbed between the two.", "The transition across r²SCAN+U's least direct gap, at Γ, is forbidden or nearly so: its Kane energy 2|p|²/m is under 0.01 eV. The first transition at that point whose mean Kane energy is 1 eV or more lies 2.53 eV higher.", "Direct absorption that is under 1 per μm, but can still matter in a thick piece, begins at the least direct gap of 1.49 eV.", "The polarisations' onsets lie close together: their spread, from where one reaches 1 per μm to where all do, is 0.01 eV.", "Light of 589 nm lies above the direct gap, so the index there is the real part of a complex one, which we haven't tested and which can change fast with the wavelength. The mean index rises by 0.0506 from 656 to 486 nm, for an Abbe number of 20.5, which doesn't count, since the crystal absorbs at or near those wavelengths.", "Sunlight (AM1.5G) offers 34.6 mA/cm² above the band gap of 1.35 eV, of which a film 500 nm thick on a mirror, with no reflection at its front, absorbs 4.8 by direct transitions. With only the radiative loss of a perfect absorber with that gap, a film's efficiency would be 4.4%.", "The remaining notes are on the crystal's structure and ground state.", "The lowest calculated mixture of competing phases rests on the fitted energy of Fe, with which that metal's compounds are usually off by 0.1 eV for each of its atoms, and seldom by over 0.3. Alloys and other metal-rich compounds of Fe are left out in r²SCAN+U, and one of them might lower the mixture."]}, "run_times": {"this_property": ["HSE06 single point (28 atoms, 32 k-points, spin-polarised): 4.3 min on 16 vCPUs (Intel Xeon).", "r²SCAN+U single point with independent-particle optics (28 atoms, 180 k-points, 228 bands, k·p interpolation between the k-points, spin-polarised): 5.2 min on 16 vCPUs (Intel Xeon).", "r²SCAN+U single point with independent-particle optics (28 atoms, 180 k-points, 1 k-point for the optics, 55 empty bands, spin-polarised): 84 s on 16 vCPUs (AMD EPYC).", "Together these used 2.9 vCPU-hours."]}}